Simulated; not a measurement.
{"formula": "NaInSi2O6", "space_group": "C2/c", "property": "effective masses", "method": {"name": "r²SCAN without spin–orbit coupling or phonons, as the bare bands' conductivity masses, averaged over each edge's carriers at 300 K", "program": "The DFT code and BoltzTraP2 26.3.1", "known_error": "We have no test on bands as narrow as its holes', whose masses depend strongly on the functional, and whose real carriers often hop as small polarons, while in our tests the electrons' masses of 12 semiconductors were 8% off HSE06's."}, "notes": ["A carrier's mass is the harmonic mean over directions.", "The distance to the next band is the least at one k-point, among the states within 0.1 eV of the edge.", "Coordinates of k are in the reciprocal axes of the conventional cell.", "The remaining notes are on the crystal's structure and ground state.", "The gap in r²SCAN is typically 20 to 30% too narrow, by our tests."], "values": {"electron_mass_mₑ": 0.45, "electron_masses_by_direction_mₑ": {"at 4° from the normal to the bc plane": 0.42, "along b": 0.44, "at 4° from c": 0.48}, "electron_density_of_states_mass_mₑ": 0.44, "effective_density_of_conduction_states_at_300_K_per_cm3": 7.3e+18, "conduction_bottom_at": "Γ", "distance_to_the_next_conduction_band_eV": 2.69, "hole_mass_mₑ": 3.5, "hole_masses_by_direction_mₑ": {"along b": 2.3, "at 16° from c": 3.0, "at 16° from the normal to the bc plane": 9.5}, "hole_density_of_states_mass_mₑ": 5.2, "effective_density_of_valence_states_at_300_K_per_cm3": 2.9e+20, "valence_top_at": "near k = (0, 0.52, 0)", "distance_to_the_next_valence_band_eV": 0.08}, "structure": {"cell": {"a": 9.934, "b": 9.136, "c": 5.382, "beta": 107.46}, "sites": [["Na", "4e", 0, 0.198, 0.25], ["In", "4e", 0, 0.605, 0.25], ["Si", "8f", 0.208, 0.0864, 0.7497], ["O", "8f", 0.1198, 0.4196, 0.1538], ["O", "8f", 0.1425, 0.2455, 0.6792], ["O", "8f", 0.1509, 0.011, 0.9783]], "relaxed_in": "r²SCAN", "starting_structure": "a calculated one from the Materials Project"}, "ground_state": {"method": "r²SCAN", "program": "dft", "energy_above_hull_meV_per_atom": 0, "magnetic_order": "none"}, "run_times": {"this_property": ["r²SCAN single point with band energies, 5 runs (20 atoms, 40 k-points): from 9 s (bands at 76 k-points) to 16 s (bands at 163 k-points) on 16 vCPUs (AMD EPYC), summing to 69 s.", "r²SCAN single point with band energies (20 atoms, 40 k-points, bands at 1 k-point): 8 s on 4 vCPUs (AMD EPYC).", "BoltzTraP2, band interpolation and Boltzmann transport (20 atoms, 5 bands, 489 irreducible k-points): 7 s on 4 vCPUs (Intel Xeon).", "Together these used 19 vCPU-minutes."]}}